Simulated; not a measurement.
{"property": "formation energy and charge levels of a defect in a 2D semiconductor or insulator", "host": "monolayer SnSe₂ (1T)", "formula": "SnSe2", "defect": "In on a site of Se", "symbol": "In_Se", "series": ["Atoms on a site of Se, in monolayer SnSe₂, with what is put in changing", "Monolayers with In on the site of an anion, with the host changing"], "method": "Plane-wave PAW DFT in our DFT code, on a free-standing monolayer that repeats only in its plane, with no symmetry and no vibrations. r²SCAN+rVV10 made 74 rough relaxations in a cell of 36 sites at one k-point, from different sites, remade bonds, random moves and net spins, and from the lowest neutral shapes among 120 relaxations in a learned potential. The search had no starts from the learned potential PET-MAD. In 3,051 other cases its starts gave a neutral form over 0.1 eV (4% of a typical gap) below the other first starts' in 1.0%, and such a form of another defect in 2.4%. That test covered only neutral states. r²SCAN+rVV10 relaxed the lowest few at each charge in the main cell of 108 sites at Γ, and HSE06, which has no dispersion here, relaxed the lowest few of those, and each charge's shape at the next. r²SCAN+rVV10 also tried HSE06's lowest. rev-vdW-DF2 relaxed only r²SCAN+rVV10's lowest, or failing that HSE06's. Each of these three functionals has its own lattice, which is held. Forces were brought under 0.025 eV/Å. The charges from −2 to +2 were tried. The screened hybrid is a single point on HSE06's structure. It is r²SCAN with a share of exact exchange that follows the sheet's calculated screening, from 10% at short range to 100% at long range. Spin–orbit coupling is only in the values that name it, which are single points with any moment along the normal. Each listed charge's lowest state in the main cell was tested by our DFT code's search for lower electronic states. A charged cell is corrected to a lone defect by our own form of the dielectric-slab correction (after Komsa and others, Phys. Rev. X 4, 031044), with r²SCAN+rVV10's static polarisabilities and the far atoms' potentials.", "lab_check_and_known_error": "This kind missed its lab check for levels, sites and ionisation energies, and passed it for the type of doping. The levels were measured by tunnelling in Mo and W dichalcogenides on substrates, while these sheets are free, and are themselves uncertain by 0.1 to 0.35 eV. With spin–orbit shifts added, HSE06's one-electron levels missed 21 measured depths by 0.30 eV on average (14% of the gap, against a mark of 10%), mostly by being shallower, and ordered 87% of clearly different pairs rightly. Its charge transition levels missed 12 by 0.29 eV (15%), the screened hybrid's by 0.27 (14%), and both ordered only 55% rightly. HSE06 had the measured type of doping in 24 of 26 cases, and the site, shape or spin in 10 of 14, some of them measured on thicker crystals, and two hosts' ionisation energies missed by 3% on average. Before doubtful measurements were set aside those were 25 of 29, 10 of 15 and, for three hosts, 6%. No formation energy was checked against a measurement. In r²SCAN+rVV10, and mostly in Mo and W dichalcogenides, a cell about twice as large moved formation energies and levels by 0.02 eV on average (under 1% of the mean energy or gap), though a shallow carrier's can move by 0.2. In that functional VASP repeated 49 formation energies to 0.02 eV on average (0.7% of their mean size), and 99 levels to under 0.01 eV (0.3% of the gap). In 59 cases from across this kind, a search with three times the starts found an HSE06 state that was over 0.1 eV lower (4% of a typical gap) at 10 of 195 charges, by up to 0.85 eV, though at none in a Mo or W dichalcogenide.", "definitions": "A defect counts as named while its guests stay near their sites and no other atom leaves its own by most of a bond. Other defects of the same atoms, such as swaps, weren't searched in full. Charge transition levels are thermodynamic, between the lowest shapes and spins found at each charge, and include the weakly screened energy of charging a sheet in vacuum. Of the band gaps, only the screened hybrid's and G₀W₀'s have that energy too, so a level just beyond another method's edge (a negative depth) can be inside a free sheet's gap. The screened hybrid's depths can be a few tenths of an eV too large, as its gap is mostly wider than G₀W₀'s and lacks spin–orbit coupling. A substrate or a dielectric would narrow the gap, and make donors and acceptors shallower. A carrier spreads over the cell if its mean weight on the outer half of the atoms is over 60% of that on all. A charge that is only such a carrier isn't counted, and a method that doesn't hold a charge has no value for its levels. A defect that is positive at mid-gap acts as a donor, and one that is negative as an acceptor, while a neutral one may still be a deep trap. There two charges are given where a level lies within 0.1 eV, and a neutral defect's spread carrier counts as given up. The screening length is 2π times the in-plane polarisability. One-electron levels are Kohn–Sham eigenvalues above that method's valence band, aligned by the far atoms with no charge correction. They're among the ten bands on either side of the last filled one, less those that spread over the cell. Without spin or spin–orbit coupling each holds two electrons. HSE06's solid reservoirs have r²SCAN+rVV10's cells, which are scaled to its own minimum unless they hold layers, chains or molecules. In a limit that is rich in one of the host's elements, the monolayer sets the other's, and no further compound is considered. A method in which the monolayer is unstable against its elements has no such limits. Heights count from the bent sheet, and nearest atoms are in Å from the defect's middle, with z along the normal. Moments are Hirshfeld's. A small v is a vacancy.", "notes": ["At the charge +2 the atoms ended in HSE06 as another defect than when neutral, or didn't settle, so the levels and the stable charges leave it out.", "At the charge -2, r²SCAN+rVV10 didn't hold a further electron at the defect.", "In HSE06 the charge -1 is stable over less than 0.15 eV, which is within the method's error."], "host_values": {"lattice_constants_Å": {"HSE06": [3.823], "r²SCAN+rVV10": [3.815], "rev-vdW-DF2": [3.848]}, "bonds_in_HSE06_Å": {"Sn–Se": [2.7]}, "band_gap_eV": {"HSE06": 1.52, "screened hybrid": 2.36, "r²SCAN+rVV10": 1.1, "rev-vdW-DF2": 0.71, "r²SCAN+rVV10 with spin–orbit coupling": 1.08, "G₀W₀ from r²SCAN, on HSE06's structure": 2.19}, "valence_band_from_the_vacuum_eV": {"HSE06": -6.58, "screened hybrid": -7.05, "r²SCAN+rVV10": -6.34, "rev-vdW-DF2": -6.17, "r²SCAN+rVV10 with spin–orbit coupling": -6.29}, "static_screening_length_in_r²SCAN+rVV10_Å": 57.8, "carriers_trapped_by_the_perfect_sheet": {"about": "In the same cells and methods, the sheet with no defect was searched for a pair of holes or of electrons that traps itself, from joined atoms and broken bonds, and in HSE06 for a single carrier, from a few distortions. A positive depth means that they are lower trapped than in the band, and a negative one that the state is metastable. No barrier to trapping was calculated, and none of this was checked against a measurement.", "states": [{"carriers": "two holes", "structure_in_HSE06": "Of the host's atoms, these have drawn together: Se–Se from 3.82 to 2.39 Å. Of the host's atoms, these have drawn apart: Se–Sn from 2.70 to 3.85 Å (×2). The sheet bends by 0.2 Å across the cell.", "transition": "(+2/0)", "above_the_valence_band_eV": {"HSE06": -0.08, "screened hybrid": 0.24, "r²SCAN+rVV10": -0.44}}]}, "formation_energy_eV_per_formula_unit": {"HSE06": -1.22, "r²SCAN+rVV10": -1.11, "rev-vdW-DF2": -0.81}}, "formation_energy_when_neutral_eV": {"caution": "Some of these results are doubtful; see the notes after them.", "from solid In (I4/mmm) and solid Se (P3_121)": {"HSE06": 1.48, "r²SCAN+rVV10": 1.56, "rev-vdW-DF2": 0.76}, "on the two limits": "They are lower bounds, since a guest's own compounds with the host's elements may form first, which can raise them by several eV.", "Sn-rich, with In from solid In (I4/mmm)": {"HSE06": 0.87, "r²SCAN+rVV10": 1.01, "rev-vdW-DF2": 0.36}, "Se-rich, with In from solid In (I4/mmm)": {"HSE06": 1.48, "r²SCAN+rVV10": 1.56, "rev-vdW-DF2": 0.76}, "notes_on_the_results": {"caution": ["The defect overlaps its images, so this value depends on the cell's size. In r²SCAN+rVV10 it moves by +0.26 eV from Γ to the zone's boundary. In r²SCAN+rVV10 and rev-vdW-DF2 a carrier spreads over the cell, unlike in HSE06."]}}, "charge_with_the_Fermi_level_at_mid_gap": {"HSE06": "+1", "screened hybrid": "+1", "r²SCAN+rVV10": "+1", "rev-vdW-DF2": "+1"}, "charges_stable_within_the_gap": {"HSE06": [1, 0, -1], "screened hybrid": [1, 0, -1]}, "charge_transition_levels": [{"transition": "(+1/0)", "caution": "Some of these results are doubtful; see the notes after them.", "from_the_vacuum_eV": {"HSE06": -5.41, "screened hybrid": -5.51, "r²SCAN+rVV10": -5.56, "rev-vdW-DF2": -5.77, "r²SCAN+rVV10 with spin–orbit coupling": -5.55}, "above_the_valence_band_eV": {"HSE06": 1.17, "screened hybrid": 1.53, "r²SCAN+rVV10": 0.77, "rev-vdW-DF2": 0.4, "r²SCAN+rVV10 with spin–orbit coupling": 0.75}, "below_the_conduction_band_eV": {"HSE06": 0.35, "screened hybrid": 0.83, "r²SCAN+rVV10": 0.33, "rev-vdW-DF2": 0.31, "r²SCAN+rVV10 with spin–orbit coupling": 0.33}, "notes_on_the_results": {"caution": ["The defect overlaps its images, so this value depends on the cell's size. In r²SCAN+rVV10 it moves by +0.19 eV from Γ to the zone's boundary. In r²SCAN+rVV10, rev-vdW-DF2 and r²SCAN+rVV10 with spin–orbit coupling a carrier spreads over the cell, unlike in HSE06."]}}, {"transition": "(0/-1)", "caution": "Some of these results are doubtful; see the notes after them.", "from_the_vacuum_eV": {"HSE06": -5.11, "screened hybrid": -5.13, "r²SCAN+rVV10": -5.08, "r²SCAN+rVV10 with spin–orbit coupling": -5.07}, "above_the_valence_band_eV": {"HSE06": 1.47, "screened hybrid": 1.92, "r²SCAN+rVV10": 1.26, "r²SCAN+rVV10 with spin–orbit coupling": 1.22}, "below_the_conduction_band_eV": {"HSE06": 0.05, "screened hybrid": 0.45, "r²SCAN+rVV10": -0.15, "r²SCAN+rVV10 with spin–orbit coupling": -0.14}, "notes_on_the_results": {"caution": ["In r²SCAN+rVV10 and r²SCAN+rVV10 with spin–orbit coupling a carrier spreads over the cell, unlike in HSE06."]}}], "agreement_of_the_methods": "HSE06, r²SCAN+rVV10 and rev-vdW-DF2 agree on the sign of the formation energy from the elements, and span 0.80 eV, or 51% of the largest. HSE06, screened hybrid, r²SCAN+rVV10 and rev-vdW-DF2 agree on its charge at mid-gap. From the vacuum, the 4 functionals' (+1/0) levels span 0.36 eV, or 24% of HSE06's gap. From the vacuum, the 3 functionals' (0/-1) levels span 0.05 eV, or 3% of HSE06's gap.", "states": [{"charge": 1, "method": "HSE06", "net_spin_μB": 0, "structure": "One In lies 1.64 Å beyond the sheet's outer plane of atoms, with 2 Se at 3.03 Å and 1 Sn at 3.14 Å. A site of Se is empty, and around it Sn–Sn is 3.90 (×2) and 4.35 Å, against 3.82 Å in the perfect sheet. The sheet bends by 0.3 Å across the cell.", "Bader_charges_e": ["In +0.62"], "one_electron_levels_in_the_gap_eV": {"HSE06": ["0.32: filled, 69% on Se, 26% on Sn, 5% on In"], "r²SCAN+rVV10 with spin–orbit coupling": ["0.26 (×2): filled"]}, "charge_correction_eV": 0.63, "nearest_atoms": ["In 0.00 -0.91 3.20", "Sn 0.00 -1.10 0.07", "Se -2.16 -2.50 1.81", "Se 2.17 -2.50 1.81", "Sn -2.17 2.09 -0.44", "Sn 2.18 2.09 -0.44", "Se -1.88 4.08 1.31", "Se 1.89 4.08 1.31", "Se -3.74 1.00 1.44", "Se 3.74 1.00 1.45", "Se 0.00 3.00 -1.73", "Se 2.00 -0.22 -1.64", "Se -2.00 -0.23 -1.64"], "next_states_found": [{"higher_by_eV": {"HSE06": 0.06}, "net_spin_μB": 0, "structure": "One In lies 1.54 Å beyond the sheet's outer plane of atoms, with 2 Se at 2.92 and 3.15 Å and 1 Sn at 3.24 Å. A site of Se is empty, and around it Sn–Sn is 3.93, 3.99 and 4.33 Å, against 3.82 Å in the perfect sheet. The sheet bends by 0.3 Å across the cell."}]}, {"charge": 0, "method": "HSE06", "net_spin_μB": 1, "structure": "One In lies 1.34 Å beyond the sheet's outer plane of atoms, with 2 Se at 2.99 Å and 1 Sn at 3.07 Å. A site of Se is empty, and around it Sn–Sn is 3.67, 3.93 and 4.20 Å, against 3.82 Å in the perfect sheet. Of the host's atoms, these have drawn apart: Se–Sn from 2.70 to 3.19 Å and Se–Sn from 2.70 to 3.24 Å. The sheet bends by 0.2 Å across the cell.", "largest_moments_μB": ["Sn 0.23", "Se 0.14", "Se 0.14", "Se 0.13", "Se 0.11"], "Bader_charges_e": ["In +0.56"], "one_electron_levels_in_the_gap_eV": {"HSE06": ["0.33: up, filled, 65% on Se, 27% on Sn, 8% on In", "0.96: up, filled, 67% on Se, 32% on Sn", "0.37: down, filled, 66% on Se, 27% on Sn, 8% on In"], "r²SCAN+rVV10 with spin–orbit coupling": ["0.24 (×2): filled"]}, "nearest_atoms": ["In 0.00 -0.81 2.84", "Sn 0.06 -1.19 -0.21", "Sn 2.03 1.90 -0.18", "Se 2.14 -2.59 1.76", "Se -2.15 -2.57 1.72", "Sn -2.15 2.04 -0.53", "Se -3.68 0.90 1.35", "Se -1.92 4.00 1.31", "Se 1.87 4.14 1.47", "Se 3.86 0.81 1.58", "Se -0.04 3.00 -1.76", "Se -2.01 -0.29 -1.78", "Se 2.11 -0.37 -1.74"], "next_states_found": [{"higher_by_eV": {"HSE06": 0.0}, "net_spin_μB": 1, "structure": "One In lies 1.49 Å beyond the sheet's outer plane of atoms, with 2 Se at 2.98 and 3.01 Å and 1 Sn at 3.08 Å. A site of Se is empty, and around it Sn–Sn is 3.86, 3.89 and 4.34 Å, against 3.82 Å in the perfect sheet. Of the host's atoms, these have drawn apart: Se–Sn from 2.70 to 3.16 Å. The sheet bends by 0.3 Å across the cell."}, {"higher_by_eV": {"HSE06": 0.06}, "net_spin_μB": 1, "structure": "One In lies 1.45 Å beyond the sheet's outer plane of atoms, with 2 Se at 2.90 and 3.13 Å and 1 Sn at 3.17 Å. A site of Se is empty, and around it Sn–Sn is 3.90, 3.97 and 4.32 Å, against 3.82 Å in the perfect sheet. The sheet bends by 0.3 Å across the cell."}]}, {"charge": -1, "method": "HSE06", "net_spin_μB": 0, "structure": "One In lies 1.14 Å beyond the sheet's outer plane of atoms, with 2 Se at 2.97 and 2.99 Å and 1 Sn at 3.04 Å. A site of Se is empty, and around it Sn–Sn is 3.54, 3.98 and 4.07 Å, against 3.82 Å in the perfect sheet. Of the host's atoms, these have drawn apart: Se–Sn from 2.70 to 3.25 Å and Se–Sn from 2.70 to 3.33 Å. The sheet bends by 0.2 Å across the cell.", "Bader_charges_e": ["In +0.52"], "one_electron_levels_in_the_gap_eV": {"HSE06": ["0.42: filled, 62% on Se, 26% on Sn, 12% on In", "0.80: filled, 69% on Se, 30% on Sn"], "r²SCAN+rVV10 with spin–orbit coupling": ["0.36 (×2): filled", "0.74 (×2): filled"]}, "charge_correction_eV": 0.51, "nearest_atoms": ["In 0.00 -0.78 2.62", "Sn 1.86 1.76 0.22", "Sn 0.10 -1.25 -0.38", "Se 2.13 -2.64 1.74", "Se -2.16 -2.60 1.66", "Sn -2.13 2.04 -0.59", "Se -3.65 0.87 1.29", "Se -1.96 3.97 1.33", "Se 1.83 4.28 1.66", "Se -0.05 3.04 -1.75", "Se 4.01 0.66 1.74", "Se -2.01 -0.30 -1.86", "Se 2.19 -0.43 -1.75"]}], "lowest_neutral_shapes_of_the_search": [{"method": "r²SCAN+rVV10, roughly, in the small cell", "above_the_lowest_eV": 0.0, "net_spin_μB": 1, "structure": "One In lies 1.13 Å beyond the sheet's outer plane of atoms, in a hollow, with 2 Se at 2.97 and 2.99 Å and 1 Sn at 2.99 Å. A site of Se is empty, and around it Sn–Sn is 3.61, 3.86 and 4.08 Å, against 3.82 Å in the perfect sheet. Of the host's atoms, these have drawn apart: Se–Sn from 2.71 to 3.19 Å and Se–Sn from 2.71 to 3.28 Å."}, {"method": "r²SCAN+rVV10, roughly, in the small cell", "above_the_lowest_eV": 0.11, "net_spin_μB": 1, "structure": "One In lies 0.98 Å outwards and 1.10 Å sideways from a site of Se, with 2 Se at 3.03 and 3.08 Å and 1 Sn at 3.14 Å. From it, that site's other neighbours are 2 Sn at 3.47 and 4.34 Å. The sheet bends by 0.2 Å across the cell."}], "run_times": ["r²SCAN+rVV10 single point in our DFT code (36 atoms): 18 s on 4 vCPUs (AMD EPYC).", "r²SCAN+rVV10 rough relaxations of the search, up to eight in turn, in our DFT code, 16 runs (36 atoms): 134 to 3,973 s each on 4 vCPUs (AMD EPYC 9755).", "relaxations with a learned potential, and not DFT (36 atoms): 11 s on one shared H100.", "r²SCAN+rVV10 single point in our DFT code, 6 runs (108 atoms): 45 to 234 s each on 16 vCPUs (AMD EPYC, AMD EPYC 9755).", "r²SCAN+rVV10 relaxation in our DFT code, 13 runs (108 atoms): 180 to 3,699 s each on 16 vCPUs (AMD EPYC 9755, Intel Xeon 6975P-C).", "HSE06 single point in our DFT code (108 atoms): 14 s on one H200.", "HSE06 relaxation in our DFT code, 15 runs (108 atoms): 17 to 63 s each on one H100.", "HSE06 search for a lower electronic state in our DFT code, 6 runs (108 atoms): 34 to 53 s each on one H100.", "r²SCAN+rVV10 search for a lower electronic state in our DFT code, 6 runs (108 atoms): 385 to 492 s each on 16 vCPUs (AMD EPYC 9755).", "screened hybrid single point in our DFT code (108 atoms): 36 s on one H200.", "screened hybrid single point with a search for a lower electronic state in our DFT code, 4 runs (108 atoms): 49 to 112 s each on one H100.", "rev-vdW-DF2 single point in our DFT code (108 atoms): 47 s on 16 vCPUs (AMD EPYC).", "rev-vdW-DF2 relaxation with a search for a lower electronic state in our DFT code, 4 runs (108 atoms): 219 to 801 s each on 16 vCPUs (AMD EPYC 9755).", "r²SCAN+rVV10 spin–orbit single point in our DFT code (108 atoms): 14 s on one H200.", "r²SCAN+rVV10 spin–orbit single point with a search for a lower electronic state in our DFT code, 4 runs (108 atoms): 16 to 40 s each on one H100."]}